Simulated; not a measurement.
{"material": "amorphous Hf₅₅Zr₂₉Si₁₆ oxide", "nominal_atomic_percent": {"Hf": 18.33, "O": 66.67, "Si": 5.33, "Zr": 9.67}, "how_its_cells_were_made": "The learned potential PET-MAD-S 1.6 cooled 6 melts of about 100 atoms (starting temperature 4200 to 4500 K) at 93 to 99 K/ps, with its pressure corrected to DFT's, to 45% of their starting temperature, and then to 300 K in a few ps. VASP, in r²SCAN+rVV10 without spin, then relaxed each glass's atoms and volume at 0 K. Springs kept the hot anions from pairing. So fast a quench leaves more disorder than a real glass has, and the composition may really crystallise or unmix.", "cells": 6, "density": {"method": "The volume that VASP's r²SCAN+rVV10 gave after the learned potential's quench.", "known_error": "It was 4% from the measured density (root mean square) in 45 oxide glasses and dense films.", "g_per_cm3": 7.18}, "thermal_conductivity": {"method": "Calculated by the harmonic theory of Allen and Feldman, in r²SCAN+rVV10 without spin, by our plane-wave PAW DFT code. That relaxed each cell's atoms again at its volume, to 0.003 eV/Å, and found its force constants by perturbation theory, at 500 eV and Γ. They were interpolated to 4×4×4 wavevectors, with the long-ranged forces of the Born charges. A mode's diffusivity sums its couplings to the others by the heat flux, and we gave that sum's delta function a Gaussian's standard deviation of 1.2 meV, which is four spacings of the lower half of the modes. The modes have Bose–Einstein statistics, and the structure is frozen at every temperature. Anharmonicity, the long free paths of sound waves, any electrons' heat and a film's interfaces are left out.", "known_error": "It usually reads low, and it failed its check on films. For about 55 bulk oxide glasses at room temperature, it gave a median 0.8 of the measured value, and 0.65 to 1.1 for eight in ten. About a quarter of those were measured as diffusivities, which we multiplied by our own heat capacities. For 19 oxide and nitride films the median was 0.8 too, but that range was 0.5 to 1.6, and it predicted the changes between one laboratory's films no better than assuming none. In–Zn and In–Ga–Zn oxides read 0.45 to 0.75, and no oxide of Hf or Zr could be checked. Other temperatures are nearly unchecked, and the cold values can be much lower still, as Si₃N₄'s was at 100 K.", "numerical_tests": "In tests on three to fourteen oxide cells each, other k-points, a higher cutoff or HSE06 moved the value at 300 K by under 2%. Twice the atoms moved Al₂O₃'s by 2%, and SiO₂'s by −1 ± 8%. VASP's force constants, with our own sum, agreed within 3% in two cells.", "cautions": ["Some of these results are doubtful; see the notes after them."], "at_300_k_w_per_m_k": 0.829, "its_standard_error_over_the_cells": 0.01, "by_cell_at_300_k_w_per_m_k": {"1": 0.876, "2": 0.792, "3": 0.819, "4": 0.869, "5": 0.793, "6": 0.825}, "thermal_diffusivity_at_300_k_mm2_per_s": 0.34, "by_temperature_w_per_m_k": {"100 K": 0.4, "150 K": 0.56, "200 K": 0.68, "250 K": 0.766, "300 K": 0.829, "400 K": 0.908, "500 K": 0.952, "600 K": 0.979}, "notes_on_the_results": {"cautions": ["In cell 4, some interpolated modes away from Γ are imaginary, and are left out."]}}, "minimum_thermal_conductivity": {"method": "Cahill and Pohl's formula, for comparison, with the speeds of sound from Voigt's averages of VASP's r²SCAN+rVV10 elastic constants. For those a learned potential proposed how the ions follow a strain.", "known_error": "For about 75 oxides and nitrides, the value at 300 K was a median 1.0 times the measured one, and 0.7 to 1.6 for eight in ten. Such cells' Young's moduli average about a fifth under the measured ones, so the speeds are probably a tenth low.", "longitudinal_and_transverse_speeds_km_per_s": [5.06, 2.7], "at_300_k_w_per_m_k": 0.97, "at_high_temperature_w_per_m_k": 1.1}, "thermodynamics": {"method": "Our harmonic sums over the same r²SCAN+rVV10 modes of our DFT code, at constant volume.", "known_error": "They weren't checked against measurements. They leave out anharmonicity, expansion, the glass transition and the configurational entropy.", "heat_capacity_j_per_g_k": {"100 K": 0.136, "150 K": 0.208, "200 K": 0.264, "250 K": 0.307, "300 K": 0.339, "400 K": 0.382, "500 K": 0.407, "600 K": 0.422}, "vibrational_entropy_at_300_k_j_per_k_and_mole_of_atoms": 18.8, "zero_point_energy_mev_per_atom": 73.6}, "vibrations": {"method": "Our sums over the same harmonic r²SCAN+rVV10 modes and Allen–Feldman diffusivities of our DFT code, with the cells pooled. A participation ratio is 1 where all atoms share a mode's energy equally.", "known_error": "They weren't checked against measurements. In four cells of various glasses, VASP's wavenumbers agreed within about 5 cm⁻¹ (root mean square). So small a cell describes the lowest band poorly, and overstates a localised mode's participation ratio.", "columns": ["per cent of the modes", "their mean diffusivity in mm²/s", "per cent of the conductivity at 300 K", "their mean participation ratio at Γ", "per cent of the infrared intensity at Γ, by the Born charges of every cell"], "by_wavenumber_per_cm": {"0 to 100": [8.2, 0.592, 19.4, 0.21, 0.8], "100 to 200": [17.4, 0.376, 25.2, 0.29, 4.1], "200 to 300": [16.0, 0.301, 17.2, 0.39, 15.5], "300 to 400": [14.0, 0.297, 13.4, 0.38, 22.7], "400 to 500": [13.4, 0.292, 10.9, 0.34, 18.4], "500 to 600": [11.6, 0.272, 7.4, 0.31, 15.2], "600 to 700": [6.6, 0.308, 3.9, 0.27, 5.6], "700 to 800": [5.5, 0.236, 2.0, 0.19, 4.6], "800 to 900": [3.0, 0.101, 0.4, 0.08, 3.9], "900 to 1000": [2.6, 0.087, 0.2, 0.06, 4.7], "1000 to 1100": [1.5, 0.081, 0.1, 0.04, 3.7], "1100 to 1200": [0.3, 0.145, 0.0, 0.02, 0.9]}}, "dielectric_response": {"method": "Perturbation theory in r²SCAN+rVV10 by our DFT code, on a shifted 2×2×2 mesh, with the ions' part from the harmonic modes at Γ. One soft mode can dominate that part in a cell, so these are medians over every cell.", "known_error": "These weren't themselves checked against measurements. In 356 oxide cells both constants were a median 2% above those of a method in VASP, whose static constant erred by about 25% against measured oxides. That one was 1.6 to 1.8 times too high for five of nine films with much La or Zr, and only 0.4 to 0.6 of the four highest measured constants, those of Nb₂O₅, SrTa₂O₆, LaLuO₃ and a bismuth borate.", "electronic_dielectric_constant": 4.15, "static_dielectric_constant": 17.8, "mean_born_charges_e": {"Hf": 4.98, "O": -2.4, "Si": 3.59, "Zr": 5.1}}, "run_times": ["r²SCAN+rVV10 relaxation, perturbation theory with a field and Allen–Feldman sums in our DFT code, 6 runs (99 to 102 atoms): 618 to 994 s each on 16 vCPUs (AMD EPYC)."]}